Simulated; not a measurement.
{"formula": "Ti3Cu4In", "space_group": "P4/mmm", "property": "Bader charges", "method": {"name": "r²SCAN, with Bader's analysis of the density", "program": "our DFT code", "known_error": "In our tests on over 100 crystals, our DFT code's and VASP's mean charges of an element differed by 0.01 e in the median, and by about 0.3 e at most, in perchlorates, where our DFT code's match a calculation with all the electrons."}, "notes": ["Sites are numbered by element in the order of the structure's list, and are given only where an element's atoms differ by 0.05 e or more.", "A Bader charge is not an oxidation state: in a salt it's usually smaller, and in an alloy it also counts how the atoms share the space.", "Our own script averages the atoms' charges, and gives any maximum of the density on a bond between two like atoms of a non-metal or metalloid to those atoms.", "Electrons between the atoms, as in an electride, count as an atom's unless the density has a maximum there.", "The remaining notes are on the crystal's structure and ground state.", "r²SCAN can give a metal moments that are too large, or that the real one lacks, and can choose the wrong order."], "caution": "The crystal's structure or ground state is in some doubt; see the notes after the results.", "structure": {"cell": {"a": 4.236, "c": 6.552}, "sites": [["Ti", "1a", 0, 0, 0], ["Ti", "1b", 0, 0, 0.5], ["Ti", "1c", 0.5, 0.5, 0], ["Cu", "4i", 0, 0.5, 0.2506], ["In", "1d", 0.5, 0.5, 0.5]], "relaxed_in": "r²SCAN", "starting_structure": "a calculated one from the Alexandria database"}, "values": {"mean_charges_e": {"Ti": 1.26, "Cu": -0.94, "In": -0.02}, "charges_of_unlike_sites_e": {"Ti1": 1.24, "Ti2": 1.3, "Ti3": 1.23}, "mean_basin_volumes_Å3": {"Ti": 11.2, "Cu": 16.5, "In": 17.8}}, "ground_state": {"method": "r²SCAN", "program": "our DFT code", "energy_above_hull_meV_per_atom": 92, "magnetic_order": "ferromagnetic", "kind_of_order_is_decided_in_this_method": false}, "notes_on_the_results": {"notes": ["The remaining notes are on the crystal's structure and ground state.", "The magnetic order is undecided, since the lowest states are too close to rank with confidence."]}, "run_times": {"this_property": ["Our DFT code, r²SCAN single point with Bader charges (8 atoms, 784 k-points, spin-polarised): 83 s on 4 vCPUs (AMD EPYC)."]}}